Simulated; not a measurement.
{"formula": "Sc6SnS4", "space_group": "Cmcm", "property": "Mössbauer parameters", "of": {"nucleus": "119Sn"}, "method": {"name": "r²SCAN", "program": "dft", "known_error": "In our tests its isomer shifts missed 27 measured ones by 0.12 mm/s on average, and its splittings were typically a quarter off, and too large for tin(II)."}, "notes": ["The parameters are for atoms at rest. Velocities are for the γ ray of 23.87 keV. The splitting has the sign of eQVzz, for the excited level's tabulated quadrupole moment Q of −132 mb (Stone, IAEA, INDC(NDS)-0833, 2021).", "The isomer shift is against CaSnO₃ or SnO₂, from the density at the nucleus by a straight line that is fitted to the measured shifts of 27 sites. How well it ranks similar crystals hasn't been tested.", "Spin–orbit coupling is left out, which can move the gradients at and beside Sn. In our tests it moved some heavy elements' by next to nothing, and Bi's in Bi₂Se₃ by over half.", "Where the asymmetry is near 1, the signs and Vzz's axis say little."], "values": {"sites": {"Sn": {"isomer_shift_mm_per_s": 1.83, "quadrupole_splitting_mm_per_s": 0.55, "Vzz_1e21_V_per_m2": -5.94, "asymmetry": 0.84, "Vzz_axis": "along b"}}}, "structure": {"cell": {"a": 3.71, "b": 12.295, "c": 18.757}, "sites": [["Sc", "4a", 0, 0, 0], ["Sc", "4c", 0, 0.1463, 0.25], ["Sc", "8f", 0, 0.2729, 0.5842], ["Sc", "8f", 0, 0.4594, 0.1595], ["Sn", "4c", 0, 0.8299, 0.25], ["S", "8f", 0, 0.0916, 0.1219], ["S", "8f", 0, 0.3618, 0.0409]], "relaxed_in": "r²SCAN", "starting_structure": "a calculated one from the Alexandria database"}, "ground_state": {"method": "r²SCAN", "program": "dft", "energy_above_hull_meV_per_atom": 12, "magnetic_order": "none"}, "notes_on_the_results": {"notes": ["By Löwdin's projections, Sn's valence shell holds 1.45 s and 3.46 p electrons, of which the p orbital along the axis of Vzz holds 1.20 electrons, and the two across it 1.13 each on average. These counts move charge from anions to cations, so they compare only between sites with like neighbours, and to about 0.03 electron. In our tests an imbalance of under 0.2 electron followed the gradient poorly. In a few test crystals an s electron was worth about +3.6 mm/s of shift, and a p electron −0.4."]}, "run_times": {"this_property": ["r²SCAN single point with electric field gradients, 2 runs (22 atoms): 23 s (216 k-points) and 37 s (432 k-points) on 16 vCPUs (AMD EPYC).", "r²SCAN single point (22 atoms, 216 k-points): 26 s on 16 vCPUs (AMD EPYC).", "Together these used 23 vCPU-minutes."]}}